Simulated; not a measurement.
{"formula": "Zr2Fe3Ir", "space_group": "R-3m", "property": "orbital make-up of the electronic states", "method": {"name": "r²SCAN, with Löwdin's projections of the states", "program": "our DFT code", "known_error": "In our tests on 61 crystals, our DFT code and VASP agreed within 0.05 eV on a centre and 1 point on a share nine times in ten, but another choice of orbitals often changes a share by 10 to 60% of itself, and typically moves a centre by 0.1 eV, or by 0.3 for an early metal's d and 0.7 for a metal's p."}, "notes": ["Our DFT code projects the states on free atoms' orbitals, made orthogonal by Löwdin's method, and our own script averages over energy, so counts and shares are approximate.", "A shell's centre is the mean energy of the middle 80% of its filled states, over all its element's atoms, and its marks are the means around their 10% and 90% points. Its count includes its share of the bonds, so a formally empty shell has one too.", "Energies are from the Fermi level, and states are counted down to −12 eV, or −17 for Zr 4d. A shell may have gaps between its marks, so its centre is a mean and needn't be a level. Weight in a distant band can pull a mark far out, and the centre too.", "Densities of states are of both spins, and are converged to about 5%, except beside narrow peaks and in dips. Those at the Fermi level are averaged over about 0.1 eV, so beside a steep edge they take in its tail.", "The rest of the states lies in shells that aren't named, such as most elements' outer s, or in no orbital, as between the atoms. Most metals' empty p shells aren't projected on, so their neighbours' counts and shares take in part of that weight.", "These states are calculated without spin–orbit coupling, which would split Ir 5d.", "The remaining notes are on the crystal's structure and ground state.", "r²SCAN can give a metal moments that are too large, or that the real one lacks, and can choose the wrong order."], "values": {"filled_shells": {"Zr 4d": {"electrons_per_atom": 3.1, "centre_eV": -2.52, "lower_mark_eV": -5.0, "upper_mark_eV": -0.6}, "Fe 3d": {"electrons_per_atom": 6.7, "centre_eV": -2.89, "lower_mark_eV": -4.7, "upper_mark_eV": -1.0}, "Ir 5d": {"electrons_per_atom": 8.0, "centre_eV": -3.68, "lower_mark_eV": -5.1, "upper_mark_eV": -1.8}}, "states_at_the_fermi_level_per_eV_per_atom": 0.68, "mean_states_per_eV_per_atom_in_ranges_from_the_fermi_level": {"−1.5 to 0 eV": 0.84, "−0.3 to 0 eV": 0.66, "0 to 0.3 eV": 0.83, "0 to 1.5 eV": 1.14}, "shares_at_the_fermi_level_percent": {"Fe 3d": 42, "Zr 4d": 35, "Ir 5d": 7, "the rest": 16}, "states_at_the_fermi_level_per_eV_per_atom_of_its_element": {"Zr 4d": 0.71, "Fe 3d": 0.57, "Ir 5d": 0.29}}, "structure": {"cell": {"a": 5.026, "c": 12.774}, "sites": [["Zr", "6c", 0, 0, 0.376], ["Fe", "9d", 0.5, 0, 0.5], ["Ir", "3a", 0, 0, 0]], "relaxed_in": "r²SCAN", "starting_structure": "a calculated one from the Alexandria database"}, "ground_state": {"method": "r²SCAN", "program": "our DFT code", "energy_above_hull_meV_per_atom": 0, "magnetic_order": "ferromagnetic"}, "notes_on_the_results": {"notes": ["Within 1.5 eV of the Fermi level the density of states, per eV and atom and averaged over about 0.1 eV, is highest (1.56) at +1.25 eV. Within 1.5 eV of the Fermi level it is lowest (0.37) at −0.65 eV."]}, "run_times": {"this_property": ["Our DFT code, r²SCAN single point with density of states (6 atoms, 9×9×9 k-mesh, 16×16×16 k-mesh for the density of states, spin-polarised): 31 s on 16 vCPUs (AMD EPYC)."]}}